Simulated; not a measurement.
{"formula": "LaCo2AsN", "space_group": "Cmcm", "property": "plasma frequency and Fermi velocity", "method": {"name": "r²SCAN", "program": "The DFT code and BoltzTraP2 26.3.1", "known_error": "In our tests on 28 metals, its plasma frequencies missed the measured ones by 13% in the median and were mostly too high, most of all in the magnets Fe and FeSn, at 1.7 and 2.6 times the measured."}, "notes": ["BoltzTraP2 interpolated the bands from 388 irreducible k-points. The sums over the Fermi surface are at 300 K, without spin–orbit coupling. The plasma frequency is Drude's, unscreened. All electrons are taken to have one mean free path λ, which isn't calculated. Correlations that make electrons heavier are left out.", "These are the figures of the magnetic order that is given, and can change much with that order.", "The remaining notes are on the crystal's structure and ground state.", "r²SCAN can give a metal moments that are too large, or that the real one lacks, and can choose the wrong order.", "r²SCAN puts the magnetic metals Cr, Fe and Co too low in energy beside many of their compounds, so this crystal's energy above the hull may be too high."], "values": {"plasma_frequency_eV": 2.31, "rms_fermi_velocity_1e5_m_per_s": 2.37, "resistivity_times_mean_free_path_1e-16_ohm_m2": 23.5, "lowest_plasma_frequency_eV": 1.78, "highest_plasma_frequency_eV": 3.09, "resistivity_times_mean_free_path_along_best_axis_1e-16_ohm_m2": 14.2, "resistivity_times_mean_free_path_along_worst_axis_1e-16_ohm_m2": 36.9}, "structure": {"cell": {"a": 3.768, "b": 11.084, "c": 7.001}, "sites": [["La", "4c", 0, 0.4581, 0.25], ["Co", "8f", 0, 0.1671, 0.0522], ["As", "4c", 0, 0.7306, 0.25], ["N", "4a", 0, 0, 0]], "relaxed_in": "r²SCAN", "starting_structure": "a calculated one from the Materials Project"}, "ground_state": {"method": "r²SCAN", "program": "dft", "energy_above_hull_meV_per_atom": 19, "magnetic_order": "antiferromagnetic"}, "notes_on_the_results": {"notes": ["The plasma frequency is 3.09 eV along a, 1.82 along b and 1.78 along c, with a root mean square of 2.31.", "The resistivity times λ is 14.2 × 10⁻¹⁶ Ω m² along a, 33.0 along b and 36.9 along c, with a harmonic mean of 23.5."]}, "run_times": {"this_property": ["r²SCAN single point with band energies, 3 runs (10 atoms, 600 k-points, spin-polarised): from 53 s (bands at 388 k-points) to 83 s (bands at 320 k-points) on 16 vCPUs, summing to 3.5 min.", "BoltzTraP2, band interpolation and Boltzmann transport, 2 runs (10 atoms, 10 bands): 3 s (148 irreducible k-points) and 4 s (388 irreducible k-points) on 4 vCPUs (AMD EPYC).", "Together these used 56 vCPU-minutes."]}}